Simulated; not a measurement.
{"formula": "RbSrSb", "space_group": "Pnma", "property": "orbital make-up of the electronic states", "method": {"name": "r²SCAN+rVV10, with Löwdin's projections of the states", "program": "our DFT code", "known_error": "In our tests on 61 crystals, our DFT code and VASP agreed within 0.05 eV on a centre and 1 point on a share nine times in ten, but another choice of orbitals often changes a share by 10 to 60% of itself, and typically moves a centre by 0.1 eV, or by 0.3 for an early metal's d and 0.7 for a metal's p."}, "notes": ["Our DFT code projects the states on free atoms' orbitals, made orthogonal by Löwdin's method, and our own script averages over energy, so counts and shares are approximate.", "A shell's centre is the mean energy of the middle 80% of its filled states, over all its element's atoms, and its marks are the means around their 10% and 90% points. Its count includes its share of the bonds, so a formally empty shell has one too.", "Energies are from the valence-band top, and states are counted down to −17 eV. A shell may have gaps between its marks, so its centre is a mean and needn't be a level. Weight in a distant band can pull a mark far out, and the centre too.", "The shares of the highest filled and the lowest empty state are means over any states that are degenerate with them. Those within 0.3 eV can differ, since a flatter band nearby can outweigh that state.", "The empty d shell of Sr is projected on for the shares, and not for the counts.", "The d shell of Sr is wide enough to take in part of the neighbours' states, so its weight in the filled states can be too high.", "These states are calculated without spin–orbit coupling, which would split Rb 4p and Sb 5p.", "The remaining notes are on the crystal's structure and ground state.", "The gap in r²SCAN+rVV10 is typically 20 to 30% too narrow, by our tests."], "caution": "Some of these results are doubtful; see the notes after them.", "structure": {"cell": {"a": 9.311, "b": 5.525, "c": 9.633}, "sites": [["Rb", "4c", 0.0108, 0.25, 0.173], ["Sr", "4c", 0.1494, 0.25, 0.5815], ["Sb", "4c", 0.292, 0.25, 0.8975]], "relaxed_in": "r²SCAN+rVV10", "starting_structure": "a calculated one from the Open Quantum Materials Database"}, "values": {"filled_shells": {"Rb 4p": {"electrons_per_atom": 6.0, "centre_eV": -11.59, "lower_mark_eV": -11.7, "upper_mark_eV": -11.5}, "Sb 5s": {"electrons_per_atom": 1.8, "centre_eV": -7.36, "lower_mark_eV": -7.5, "upper_mark_eV": -7.3}, "Sb 5p": {"electrons_per_atom": 4.9, "centre_eV": -0.47, "lower_mark_eV": -1.2, "upper_mark_eV": -0.1}}, "shares_within_0.3_eV_of_the_valence_band_top_percent": {"Sb 5p": 79, "Sr 4d": 16, "the rest": 5}, "shares_within_0.3_eV_of_the_conduction_band_bottom_percent": {"Sb 5s": 25, "Sr 4d": 12, "Sb 5p": 3, "the rest": 59}, "shares_of_the_highest_filled_state_percent": {"Sb 5p": 82, "Sr 4d": 13, "the rest": 5}, "shares_of_the_lowest_empty_state_percent": {"Sb 5s": 31, "Sr 4d": 4, "the rest": 65}}, "ground_state": {"method": "r²SCAN+rVV10", "program": "our DFT code", "energy_above_hull_meV_per_atom": 0, "magnetic_order": "none"}, "notes_on_the_results": {"notes": ["The highest energy at which Rb 4p holds most of the states is −11.49 eV, and the next band begins 3.75 eV above that.", "The rest of the states lies in shells that aren't named, such as most elements' outer s, or in no orbital, as between the atoms. At the conduction-band bottom it is so large that the named shells are a poor description. Most metals' empty p shells aren't projected on, so their neighbours' counts and shares take in part of that weight.", "The remaining notes are on the crystal's structure and ground state.", "Learned potentials relaxed some other structures of this formula and put them higher, and DFT didn't calculate them, so one may still be lower."]}, "run_times": {"this_property": ["Our DFT code, r²SCAN+rVV10 single point with density of states, 2 runs (12 atoms, 45 k-points, 360-point k-mesh for the density of states): 24 to 63 s each on 16 vCPUs.", "Of these, the runs added for the analysis of the shells (methods run: r²SCAN+rVV10) used 17 vCPU-minutes.", "Of these, the runs added for the analysis of the band edges (methods run: r²SCAN+rVV10) used 6.4 vCPU-minutes.", "A calculation may also rest on runs that weren't added for it."]}}